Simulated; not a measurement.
{"formula": "K2Tl(CO3)2", "space_group": "C2/m", "property": "optical response and colour of a metal", "method": {"name": "r²SCAN", "program": "dft", "known_error": "In our tests on 21 metals, its reflectance near 633 nm missed the measured one by 4 percentage points in the median, but by 19 to 28 in copper, TiN and AuAl₂, and in an earlier test by 38 in VN."}, "notes": ["The spectrum is that of independent particles, without local fields or spin–orbit coupling. The free electrons' damping isn't calculated, but taken as 0.1 eV. The transitions between bands are smeared by 0.1 eV, and their lifetimes, which would smooth peaks and dips, are left out.", "A reflectance is a flat surface's at normal incidence, and the colour is that of its mirror reflection in daylight. They and ε are means over polarisations. The film is free-standing and has that mean ε, and the sunlight is AM1.5G. The sphere is far smaller than the wavelength, and a value for a range is a mean over photon energy. The dip is the lowest clear local minimum from 390 to 750 nm, and its place is only rough.", "The lowest plasmon is taken as the first energy at which ε₁ rises through zero with an ε₂ under 2, or under 5 if that zero is sharp. The strongest peak of energy loss can lie far higher."], "caution": "Some of these results are doubtful; see the notes after them.", "values": {"unscreened_plasma_energy_of_free_electrons_eV": 2.2, "least_unscreened_plasma_energy_over_polarisations_eV": 0.24, "polarisation_of_plasmon_and_onset": "in the direction in which the crystal conducts best", "lowest_plasmon_eV": 2.04, "interband_onset_eV": 2.36, "width_of_clear_window_above_plasmon_eV": 0.32, "reflectance_percent": {"450 nm": 11, "550 nm": 8, "633 nm": 28, "650 nm": 29}, "permittivity_at_633_nm": {"ε1": 2.1, "ε2": 0.1}, "dip_in_reflectance": {"wavelength_nm": 570, "reflectance_percent": 7}, "interband_ε2": {"0.5 eV": 0.0, "0.75 eV": 0.01, "1 eV": 0.2, "1.25 eV": 0.41, "1.5 eV": 0.46, "2 eV": 0.02, "3 eV": 1.3, "5 eV": 0.22}, "colour_CIELAB": {"L*": 39, "a*": 23, "b*": -2, "C*": 23}, "sunlight_absorbed_by_an_opaque_piece_percent": 75, "daylight_through_a_10_nm_film_percent": 94, "width_of_hyperbolic_range_eV": 1.71, "absorption_of_a_small_sphere_in_water_um2_per_um3": {"400 to 700 nm": 7.2, "700 to 1350 nm": 19}, "mean_interband_ε2_from_800_to_2500_nm": 0.22}, "structure": {"cell": {"a": 9.754, "b": 5.394, "c": 6.789, "beta": 115.93}, "sites": [["K", "4i", 0.1929, 0, 0.6721], ["Tl", "2a", 0, 0, 0], ["C", "4i", 0.4589, 0, 0.2382], ["O", "4i", 0.3152, 0, 0.1427], ["O", "8j", 0.0385, 0.2953, 0.2909]], "relaxed_in": "r²SCAN", "starting_structure": "a calculated one from the Alexandria database"}, "ground_state": {"method": "r²SCAN", "program": "dft", "energy_above_hull_meV_per_atom": 54, "magnetic_order": "none"}, "notes_on_the_results": {"notes": ["The free electrons' plasma energy is 2.20 eV (3.8 along b, 0.3 at 25° from c and 0.2 at 51° from a). The plasmon is given for light polarised in the direction in which the crystal conducts best. With the transitions between bands, the lowest plasmon lies at 2.04 eV, where that polarisation's ε₁ rises through zero and ε₂, with the free electrons' part, is 0.19.", "Up to 8 eV, the mean ε₂ of the transitions between bands has local peaks of 0.47 at 1.6 eV, 1.6 at 2.8 eV, 1.5 at 3.6 eV and 1.4 at 6.2 eV. For light polarised in the direction in which the crystal conducts best, the ε₂ of the transitions between bands first reaches 1 at 2.36 eV. It stays under 1 from the plasmon up to 2.36 eV, which is a clear window of 0.32 eV.", "At 633 nm, by axis, ε is −0.50 + 0.22i along b, 3.3 + 0.00i nearly perpendicular to the bc plane and 3.4 + 0.08i at 9° from c. Depending on the polarisation, the reflectance runs from 8 to 68%, a contrast of 59 points by the unrounded values.", "Between 0.5 and 5 eV, a small sphere of it in water absorbs with its most prominent peak at 1.47 eV, where its cross-section for each volume is 54 μm² per μm³ and ε is −3.4 + 0.98i for the polarisation that absorbs most. The sphere's plasmon needs ε₁ near −3.5 and a small ε₂.", "From 0.3 eV, the lowest energy that is looked at, to 2.01 eV the crystal is hyperbolic: ε₁ is negative for one polarisation and positive for another, and in both larger in size than ε₂. The loss matters least at 0.90 eV, where ε is −14 + 2.0i along b and 3.2 + 0.03i at 5° from a. Its upper end is set by the negative ε₁, and just beyond it ε is −0.13 + 0.19i along b.", "Its free electrons move almost only along one direction. Such a metal often opens a gap by a Peierls distortion, which needs a larger cell or less symmetry than the relaxation allows.", "The remaining notes are on the crystal's structure and ground state.", "The ground state's Fermi level lies about 0.7 eV below a gap of about 3.7 eV, with 1 hole between them for every 11 atoms."]}, "run_times": {"this_property": ["r²SCAN single point with independent-particle optics (11 atoms, 384 k-points, 88 bands, k·p interpolation between the k-points): 35 s on 16 vCPUs (Intel Xeon)."]}}